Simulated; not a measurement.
{"formula": "Pb7Bi4Se13", "space_group": "C2/m", "property": "relaxed structure and ground state", "method": {"name": "r²SCANh", "program": "dft", "in_general": "The crystal is relaxed with density functional theory in a plane-wave PAW code, using r²SCANh, a hybrid of r²SCAN with a tenth of exact exchange, with spin. DFT starts from a learned potential's guess (PET-MAD or PET-OMat) where that lies near the starting structure, and from the starting structure too where the guess goes far. A few collinear magnetic orders are tried wherever a moment survives, and the relaxation keeps the starting symmetry unless such an order lowers it. All this is at 0 K, for perfectly ordered crystals, without zero-point energy, spin–orbit coupling, a Hubbard U or long-range dispersion forces. Here r²SCAN relaxes each crystal first and searches its magnetic orders. r²SCANh then relaxes it again on a coarser k-mesh, and its energy is corrected to the usual mesh by the change that r²SCAN shows between the two. That leaves an error of about 2 meV per atom in an insulator, and up to 20 in a metal. Where both functionals give a crystal no moments and a gap of over 0.15 eV, and r²SCAN shows that the coarser mesh displaces its structure, that is corrected in the same way.", "caveats": ["Spin–orbit coupling, which is left out, may narrow or close this gap. In our tests on 266 insulators with bismuth, pooled over methods from PBE and r²SCAN to hybrids and G₀W₀, it took 0.45 eV off the gap in the median, and up to 1.7.", "The real crystal has Pb and Bi partly mixed. This is an ordered model of it."]}, "structure": {"cell": {"a": 14.163, "b": 4.248, "c": 23.872, "beta": 96.79}, "sites": [["Pb", "2a", 0, 0, 0], ["Pb", "4i", 0.1455, 0, 0.5425], ["Pb", "4i", 0.2562, 0, 0.2866], ["Pb", "4i", 0.4771, 0, 0.1615], ["Bi", "4i", 0.2569, 0, 0.9135], ["Bi", "4i", 0.44, 0, 0.6233], ["Se", "2d", 0, 0.5, 0.5], ["Se", "4i", 0.0757, 0, 0.6506], ["Se", "4i", 0.122, 0, 0.1164], ["Se", "4i", 0.1517, 0, 0.8088], ["Se", "4i", 0.2095, 0, 0.4073], ["Se", "4i", 0.3685, 0, 0.0411], ["Se", "4i", 0.3851, 0, 0.7305]], "relaxed_in": "r²SCANh", "starting_structure": "a calculated one from the Materials Project", "before_relaxation": {"space_group": "C2/m", "cell": {"a": 14.303, "b": 4.3, "c": 23.938, "beta": 97.31}, "sites": [["Pb", "2a", 0, 0, 0], ["Pb", "4i", 0.1465, 0, 0.542], ["Pb", "4i", 0.2673, 0, 0.2819], ["Pb", "4i", 0.4892, 0, 0.1632], ["Bi", "4i", 0.2515, 0, 0.9133], ["Bi", "4i", 0.4385, 0, 0.6227], ["Se", "2d", 0, 0.5, 0.5], ["Se", "4i", 0.0767, 0, 0.6525], ["Se", "4i", 0.1264, 0, 0.1182], ["Se", "4i", 0.1423, 0, 0.8068], ["Se", "4i", 0.2078, 0, 0.4104], ["Se", "4i", 0.3684, 0, 0.0399], ["Se", "4i", 0.3769, 0, 0.7303]]}}, "values": {"volume_Å3_per_atom": 29.71, "density_g_per_cm3": 7.71, "formation_energy_eV_per_atom": -0.571, "band_gap_eV": 1.25, "least_direct_gap_eV": 1.25, "magnetic_order": "none"}, "notes_on_the_results": {"notes": ["Relaxed Pb₇Bi₄Se₁₃: space group C2/m, 24 atoms in the primitive cell, 29.71 Å³ per atom, 7.71 g/cm³", "Neighbours: Pb1 and Pb4 have 6 Se at 2.94 to 3.23 Å [PbSe₆ octahedron, angles 82 to 99°]. Pb2 has 6 Se at 2.87 to 3.45 Å. Pb3 has 7 Se (3 at 2.91 to 3.03 and 4 at 3.40 to 3.48 Å). Bi1 and Bi2 have 6 Se at 2.75 to 3.26 Å [BiSe₆ octahedron, uneven bonds, angles 85 to 95°]. Se1 has 4 Pb at 3.05 Å and 2 Bi at 3.16 Å. Se2 has 3 Pb (1 at 2.87 and 2 at 3.40 Å) and 2 Bi at 2.89 Å. Se3 has 2 Bi at 2.87 Å and 3 Pb (1 at 3.09 and 2 at 3.23 Å). Se4 has 1 Bi at 2.75 Å and 4 Pb (2 at 2.94 and 2 at 3.48 Å). Se5 has 2 Bi at 3.03 Å and 4 Pb (1 at 3.03, 2 at 3.10 and 1 at 3.45 Å). Se6 has 3 Bi (2 at 3.05 and 1 at 3.26 Å) and 3 Pb (2 at 3.06 and 1 at 3.10 Å). Se7 has 1 Bi at 2.76 Å and 3 Pb (2 at 2.91 and 1 at 3.04 Å).", "DFT ends in this structure both from the starting structure and from a learned potential's guess. Those two relaxations were in r²SCAN, from whose result r²SCANh went on.", "Formation energy: −0.571 eV per atom, from fcc Pb (space group Fm-3m), rhombohedral Bi (space group R-3m) and trigonal Se (space group P3_121).", "Magnetism: no moments.", "r²SCAN had relaxed the crystal to 29.84 Å³ per atom.", "Band gap (r²SCANh): 1.25 eV, direct, at the zone-boundary point k = (1, 0, −0.5). Spin–orbit coupling, which is left out, may narrow or close this gap. In our tests on 266 insulators with bismuth, pooled over methods from PBE and r²SCAN to hybrids and G₀W₀, it took 0.45 eV off the gap in the median, and up to 1.7. On this structure r²SCAN's gap is 0.89 eV, and direct. Here k is in the reciprocal axes of the conventional cell."]}, "run_times": {"this_calculation": ["The learned potential PET-MAD, first guess at the structure, which DFT may not use (24 atoms): 15 s on 4 vCPUs (AMD EPYC).", "r²SCAN single point, 3 runs (24 atoms): from 20 s (15 k-points) to 55 s (20 k-points, spin-polarised) on 4 vCPUs, summing to 2.0 min.", "r²SCAN single point, 2 runs (24 atoms): 22 s (60 k-points) and 36 s (96 k-points) on 16 vCPUs.", "r²SCAN relaxation (24 atoms, 40 k-points, 8 steps): 45 s on 16 vCPUs (Intel Xeon).", "r²SCAN relaxation (24 atoms, 20 k-points, 7 steps): 1.8 min on 4 vCPUs (Intel Xeon Platinum 8259CL).", "r²SCANh relaxation (24 atoms, 15 k-points, 6 steps): 2.5 min on 32 vCPUs (AMD EPYC).", "r²SCAN single point with band energies, 3 runs (24 atoms, 40 k-points): from 21 s (bands at 11 k-points) to 50 s (bands at 98 k-points) on 16 vCPUs (Intel Xeon), summing to 1.7 min.", "r²SCANh single point (24 atoms, 20 k-points): 77 s on 32 vCPUs (AMD EPYC).", "r²SCANh single point with band energies (24 atoms, 20 k-points, bands at 7 k-points): 1.9 min on 32 vCPUs (AMD EPYC).", "Together these used 4.2 vCPU-hours."]}}